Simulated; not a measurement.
{"formula": "BiGaCr2S6", "space_group": "P2_1/m", "property": "lattice thermal conductivity", "of": {"temperature_K": 300}, "method": {"name": "the phonons' Boltzmann equation with three-phonon, four-phonon and isotope scattering but none by spins, and wave-like tunnelling between branches, on forces from r²SCAN", "program": "The DFT code, phono3py 4.13 and FourPhonon 1.3, with our own scripts for the force constants", "known_error": "In our test of r²SCAN near 300 K on 44 crystals that are bonded in three dimensions, it lay typically 13% above single crystals' measured values and 50% above polycrystals', and one in ten was off by a factor of 2. None of those was a metal or a magnet, or held hydrogen."}, "notes": ["The crystal is taken as perfectly ordered, and any mixing of its elements on one kind of site, as in a solid solution, would usually lower the conductivity, and greatly if their masses differ widely.", "The conductivity is a mean over directions, for the perfect lattice as it is at 0 K, whether or not that survives to this temperature.", "The force constants were fitted to the forces in 36 randomly displaced supercells, with Born charges found by perturbation theory with PBEsol+U, on the crystal as relaxed in that, with a U of 2.8 eV on Cr.", "The forces are those of the antiferromagnetic state that was calculated, at 0 K. Heat that the spins carry is left out, and so is their scattering of phonons. That scattering would lower the lattice's part, above all where the spins are disordered. In our test at 300 K, MnF₂, MnO and MnTe, and NiO and Fe₂O₃ with a U, came out at 0.7 to 1.4 times their measured conductivities, but Cr₂O₃ at 3.4 times.", "The strongest bonds set the cubic forces' share, which says little of a loosely held atom.", "The carriers' medians are weighted by the heat that each mode carries, and that of the free path needn't be the product of the other two. These medians follow whichever modes still carry the heat, so more scattering can raise them.", "The carriers' speed along a direction is only its part that way, and the figures that name no direction are of the mean.", "Branches are counted from the lowest at each wavevector.", "The phonons' mesh has 325 wavevectors, and a listed mode's share of the heat is that of all its equivalent wavevectors together. The modes nearest Γ also stand for the longer waves that the mesh misses, so their shares, and those of the lowest frequencies, depend on the mesh.", "Tunnelling between branches is in the conductivity, and is left out of the shares of the heat and of the medians.", "The heat capacity and the diffusivity too are the vibrations' alone.", "Wavevectors q are in the reciprocal axes of the conventional cell.", "The vibrations are calculated without spin–orbit coupling, which can shift them with such heavy atoms.", "The remaining notes are on the crystal's structure and ground state.", "With spin–orbit coupling a gap in r²SCAN is usually too narrow, so it needn't be nearer the real one than the gap without.", "r²SCAN can choose the wrong magnetic order, or give one to a crystal that really has none."], "caution": "The crystal's structure or ground state is in some doubt; see the notes after the results.", "values": {"conductivity_W_per_m_K": 6.4, "conductivity_by_axis_W_per_m_K": {"a": 2.4, "b": 14, "c": 2.9}, "principal_conductivities_W_per_m_K": [2.3, 2.9, 14], "isotopically_pure_conductivity_W_per_m_K": 6.5, "conductivity_in_100_nm_grains_W_per_m_K": 4.4, "conductivity_by_axis_within_one_100_nm_grain_W_per_m_K": {"a": 1.2, "b": 10, "c": 1.7}, "frequency_below_which_heat_is_carried_in_100_nm_grains_cm-1": {"50%": 92, "90%": 173}, "percent_of_heat_by_the_lowest_three_branches_in_100_nm_grains": 20, "lattice_thermal_diffusivity_mm2_per_s": 3.6, "isochoric_heat_capacity_MJ_per_m3_K": 1.8, "heat_carriers": {"median_free_path_nm": 34, "median_speed_km_per_s": 2.0, "median_lifetime_ps": 15, "percent_of_heat_capacity_that_carries_half_the_heat": 2.9}, "heat_carriers_along_the_best_direction": {"median_speed_km_per_s": 1.9, "median_lifetime_ps": 13, "percent_of_heat_capacity_that_carries_half_the_heat": 3.4}, "heat_carriers_along_the_worst_direction": {"median_speed_km_per_s": 1.8, "median_lifetime_ps": 57, "percent_of_heat_capacity_that_carries_half_the_heat": 0.1}, "frequency_below_which_heat_is_carried_cm-1": {"50%": 72, "90%": 157}, "percent_of_heat_by_frequency_cm-1": {"0 to 20": 9, "20 to 40": 20, "40 to 60": 10, "60 to 80": 14, "80 to 100": 11, "100 to 120": 11, "120 to 140": 10, "140 to 160": 4, "160 to 180": 4, "180 to 200": 2, "over 200": 4}, "percent_of_heat_by_branch": {"1": 10, "2": 11, "3": 14, "4": 3, "5": 5, "6": 5, "7 to 60": 52}, "modes_that_carry_the_most_heat": [{"branch": 3, "at": "q = (0, 1/13, 0)", "equivalent_wavevectors": 2, "frequency_cm-1": 36, "speed_km_per_s": 4.6, "lifetime_ps": 65, "percent_of_heat": 3.0}, {"branch": 3, "at": "q = (1/5, 0, 0)", "equivalent_wavevectors": 2, "frequency_cm-1": 28, "speed_km_per_s": 3.8, "lifetime_ps": 81, "percent_of_heat": 2.2}, {"branch": 1, "at": "q = (1/5, 0, −1/5)", "equivalent_wavevectors": 2, "frequency_cm-1": 19, "speed_km_per_s": 2.4, "lifetime_ps": 150, "percent_of_heat": 1.6}, {"branch": 2, "at": "q = (1/5, 1/13, 0)", "equivalent_wavevectors": 4, "frequency_cm-1": 27, "speed_km_per_s": 2.5, "lifetime_ps": 72, "percent_of_heat": 1.5}, {"branch": 3, "at": "q = (0, 0, 1/5)", "equivalent_wavevectors": 2, "frequency_cm-1": 27, "speed_km_per_s": 3.2, "lifetime_ps": 80, "percent_of_heat": 1.4}, {"branch": 2, "at": "q = (0, 1/13, 1/5)", "equivalent_wavevectors": 4, "frequency_cm-1": 26, "speed_km_per_s": 2.2, "lifetime_ps": 74, "percent_of_heat": 1.2}, {"branch": 1, "at": "q = (0, 0, 1/5)", "equivalent_wavevectors": 2, "frequency_cm-1": 12, "speed_km_per_s": 1.7, "lifetime_ps": 230, "percent_of_heat": 1.2}, {"branch": 1, "at": "q = (1/5, 0, 0)", "equivalent_wavevectors": 2, "frequency_cm-1": 15, "speed_km_per_s": 2.5, "lifetime_ps": 100, "percent_of_heat": 1.2}], "heat_capacity_weighted_anharmonic_linewidth_percent_of_frequency": 0.88, "cubic_forces_at_classical_thermal_displacements_percent_of_harmonic": 16, "four_phonon_percent_of_heat_carrying_phonons_scattering": 6, "tunnelling_percent_of_conductivity": 2}, "structure": {"cell": {"a": 10.769, "b": 3.654, "c": 11.616, "beta": 115.67}, "sites": [["Bi", "2e", 0.0894, 0.25, 0.3681], ["Ga", "2e", 0.6587, 0.25, 0.9042], ["Cr", "2e", 0.244, 0.25, 0.764], ["Cr", "2e", 0.4569, 0.25, 0.3583], ["S", "2e", 0.0412, 0.25, 0.8035], ["S", "2e", 0.249, 0.25, 0.1498], ["S", "2e", 0.4499, 0.25, 0.7216], ["S", "2e", 0.6396, 0.25, 0.5684], ["S", "2e", 0.649, 0.25, 0.0928], ["S", "2e", 0.8549, 0.25, 0.3911]], "relaxed_in": "r²SCAN", "starting_structure": "a calculated one from the Open Quantum Materials Database"}, "ground_state": {"method": "r²SCAN", "program": "dft", "energy_above_hull_meV_per_atom": 4, "magnetic_order": "antiferromagnetic"}, "notes_on_the_results": {"notes": ["The direction of the lowest principal value lies 1° from the normal to b and c.", "The conductivity would be 8% higher without four-phonon scattering, and 6% lower in the relaxation-time approximation.", "Our own correction for the longest sound waves, which phono3py's mesh samples poorly, gives 10% of the conductivity.", "The grains' walls are taken to scatter every phonon. The conductivity in grains includes 0.16 W/(m K) of tunnelling, which was calculated again with the walls' scattering added to the modes' widths. The values by axis within one grain include tunnelling.", "By the fitted force constants, the lowest optical mode at Γ is 38 cm⁻¹, moving the atoms mostly along b, with 90% of its kinetic energy on Bi; and the lowest mode of the waves that double the cell, at q = (0, 0, 1/2), is 16 cm⁻¹, with 54% of its kinetic energy on Bi, 26% on S and 14% on Cr. Under 40 cm⁻¹ the fit can be off by tens of cm⁻¹, and can hide a weak instability. A mode can be low because its atoms are heavy, so these shares needn't show which atom is held most loosely.", "A separate calculation of its harmonic spectrum, by frozen waves, found no imaginary mode at its own wavevectors.", "The remaining notes are on the crystal's structure and ground state.", "The ground state's band edges weren't searched for again with spin–orbit coupling, so its gap with that may be too wide.", "Without a U, the gap in r²SCAN of a compound with moments on an open d shell can be several times too narrow."]}, "run_times": {"this_property": ["Drawing of randomly displaced supercells: 3 s on 4 vCPUs (AMD EPYC).", "r²SCAN single point, 40 runs (spin-polarised): from 44 s (120 atoms, 4 k-points) to 9.3 min (200 atoms, 12 k-points) on 16 vCPUs, summing to 79 min.", "PBEsol+U single point, 2 runs (40 atoms, spin-polarised): 18 s (21 k-points) and 24 s (64 k-points) on 16 vCPUs (AMD EPYC).", "PBEsol+U relaxation, 2 runs (40 atoms, spin-polarised): 38 s (54 k-points, 2 steps) and 40 s (24 k-points, 8 steps) on 16 vCPUs (AMD EPYC).", "PBEsol+U single point with band energies, 3 runs (40 atoms, 54 k-points, spin-polarised): from 27 s (bands at 9 k-points) to 75 s (bands at 66 k-points) on 16 vCPUs (AMD EPYC), summing to 2.3 min.", "PBEsol+U DFPT permittivity and Born charges with their ground state (40 atoms, 36 k-points, further k-points of its own for the field's response, spin-polarised): 3.7 min on 16 vCPUs (AMD EPYC).", "phono3py and FourPhonon, phonon Boltzmann transport with three-phonon scattering and randomly sampled four-phonon processes, after a fit of force constants to given forces (20 atoms, 325 three-phonon q-points): 8.4 min on 16 vCPUs (AMD EPYC).", "Together these used 25 vCPU-hours."]}}